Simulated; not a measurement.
{"formula": "Ba2MgAu3Sb4", "space_group": "P-4m2", "property": "Mössbauer parameters", "of": {"nucleus": "121Sb"}, "method": {"name": "r²SCAN+rVV10", "program": "dft", "known_error": "In our tests its isomer shifts missed 16 measured ones by 0.5 mm/s on average, and its quadrupole couplings missed 83 measured ones of various elements, three of them Sb's, by 10% in the median."}, "notes": ["The parameters are for atoms at rest. Velocities are for the γ ray of 37.13 keV. The coupling is eQVzz, for the ground level's tabulated quadrupole moment Q of −543 mb (Stone, IAEA, INDC(NDS)-0833, 2021). A site's number counts its element's sites in the structure's order.", "The isomer shift is against InSb, from the density at the nucleus by a straight line that is fitted to the measured shifts of 16 sites. In our tests that line put InSb itself at +0.47 mm/s, and not at zero. How well it ranks similar crystals hasn't been tested.", "Spin–orbit coupling is left out, which can move the gradients at and beside Au and Sb. In our tests it moved some heavy elements' by next to nothing, and Bi's in Bi₂Se₃ by over half."], "values": {"sites": {"Sb1": {"isomer_shift_mm_per_s": -2.0, "quadrupole_coupling_mm_per_s": 10.78, "Vzz_1e21_V_per_m2": -24.6, "asymmetry": 0, "Vzz_axis": "along c"}, "Sb2": {"isomer_shift_mm_per_s": -1.96, "quadrupole_coupling_mm_per_s": 10.67, "Vzz_1e21_V_per_m2": -24.3, "asymmetry": 0, "Vzz_axis": "along c"}, "Sb3": {"isomer_shift_mm_per_s": 1.23, "quadrupole_coupling_mm_per_s": 7.17, "Vzz_1e21_V_per_m2": -16.4, "asymmetry": 0.14, "Vzz_axis": "at right angles to c"}}, "mean_isomer_shift_mm_per_s": -0.38}, "structure": {"cell": {"a": 4.834, "c": 11.521}, "sites": [["Ba", "2g", 0, 0.5, 0.2557], ["Mg", "1a", 0, 0, 0], ["Au", "1b", 0.5, 0.5, 0], ["Au", "2g", 0, 0.5, 0.6287], ["Sb", "1c", 0.5, 0.5, 0.5], ["Sb", "1d", 0, 0, 0.5], ["Sb", "2g", 0, 0.5, 0.8643]], "relaxed_in": "r²SCAN+rVV10", "starting_structure": "a calculated one from the Alexandria database"}, "ground_state": {"method": "r²SCAN+rVV10", "program": "dft", "energy_above_hull_meV_per_atom": 53, "magnetic_order": "none"}, "notes_on_the_results": {"notes": ["By Löwdin's projections, Sb1's valence shell holds 1.75 s and 3.50 p electrons, of which the p orbital along the axis of Vzz holds 1.34 electrons, and the two across it 1.08 each on average; Sb2's valence shell holds 1.74 s and 3.51 p electrons, of which the p orbital along the axis of Vzz holds 1.33 electrons, and the two across it 1.09 each on average; Sb3's valence shell holds 1.65 s and 4.16 p electrons, of which the p orbital along the axis of Vzz holds 1.49 electrons, and the two across it 1.34 each on average. These counts move charge from anions to cations, so they compare only between sites with like neighbours, and to about 0.03 electron. In our tests such counts followed large changes of a gradient, but not always those of about 10%. In a few test crystals an s electron was worth about −19 mm/s of shift, and a p electron +1."]}, "run_times": {"this_property": ["r²SCAN+rVV10 single point with electric field gradients, 2 runs (10 atoms): 23 s (726 k-points) and 32 s (1,440 k-points) on 16 vCPUs (AMD EPYC).", "r²SCAN+rVV10 single point (10 atoms, 300 k-points): 51 s on 4 vCPUs (AMD EPYC).", "Together these used 18 vCPU-minutes."]}}